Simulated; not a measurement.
{"material": "amorphous SiO₂/largely crystalline HfO₂ with an oxide layer of 75% Sn and 25% Tm", "family": "dipole layers between amorphous silica and largely crystalline hafnia", "design": {"dopant": "Sn", "codopant": "Tm", "share": 25}, "added_cations_1e14_per_cm2": {"Sn": 5.44, "Tm": 1.81}, "method": "Learned potentials made this structure. NEP89 quenched the two films, and PET-MAD relaxed them, and then, with every mass set to 25 u, melted the middle of the stack at 5000 K, held it at 3200 K for 4.5 ps, cooled it to 1400 K in 9 ps and then to 100 K, and relaxed it. r²SCAN in our DFT code at 500 eV (PAW, Γ point, dipole correction) then relaxed it for up to 12 steps, towards 0.12 eV/Å. Atoms tagged 0 stayed where the potentials put them, and those tagged 2 moved as one body. The undoped stacks' and crystalline oxides' values were calculated beforehand in our DFT code, with the same PAW files. A threshold shift is the vacuum step of a blank, which is the same stack with a layer of HfO₂, less this stack's. The learned potential is poor for open 4f shells, so it melted Lu in place of Tm, and only the DFT relaxation tells the two apart. There Tm is trivalent, with its 4f electrons held in the core, so their levels are left out of the gap.", "check_against_measurements": "This method missed its check: for six elements, differences between mean shifts were 0.32 V off, where 0.25 was allowed and predicting no change gives 0.44. That supports a large change's direction, and not its size. The other quantities are unchecked. No measured shift was compared for Sn. No measured shift was compared for Tm.", "limits": "There is no silicon channel, gate metal or fixed charge, and the layer was put at the interface by hand. The potentials have no explicit long-range electrostatics. PET-MAD's energies favour large dipoles more than r²SCAN's do, so it probably exaggerates differences between layers. The slab's free faces can set its gap. The melt's height is fixed by an assumed volume for each oxide, which the added thickness mostly repeats.", "note": "This is one small glass. Its step scatters from glass to glass by 0.6 to 1.2 V, depending on the layer, so only the mean of many is a prediction. A state's shares are as our DFT code divides it among the atoms, and another division would give other shares.", "caution": "Some of these results are doubtful; see the notes after them.", "zero_of_the_shifts": "The blank only adds HfO₂ to HfO₂, which should shift nothing, yet its vacuum step lies 0.26 ± 0.05 V from that of the stack with no layer, for an unknown cause. So the zero of these shifts is unsure by about that much, and those from the blank were mostly more negative than the measured ones. This layer's mean shift is negative from the blank and positive from the stack with no layer, so the calculation doesn't show which way it moves a threshold.", "threshold_shift_of_all_cells_V": {"mean": -0.07, "standard_error": 0.075, "cells": 117, "mean_from_the_stack_with_no_layer": 0.19}, "r2SCAN": {"vacuum_step_hafnia_less_silica_eV": -1.116, "slab_gap_eV": 3.423, "highest_filled_state_shares": {"O": 0.95, "Si": 0.0, "Hf": 0.01, "Sn": 0.02, "Tm": 0.01}, "lowest_empty_state_shares": {"O": 0.62, "Si": 0.03, "Hf": 0.06, "Sn": 0.29, "Tm": 0.01}, "threshold_shift_V": -0.675, "largest_force_left_eV_per_angstrom": 0.11, "dopants": {"Sn": {"effective_coordination_number": 4.77, "oxygen_bond_angstrom": 2.012, "share_of_its_oxygens_on_Si": 0.2, "share_of_its_oxygens_on_Hf": 0.68}, "Tm": {"effective_coordination_number": 5.0, "oxygen_bond_angstrom": 2.21, "share_of_its_oxygens_on_Si": 0.5, "share_of_its_oxygens_on_Hf": 0.6}}, "Si_O_Si_bridges": 42, "oxygens_on_one_Si": 12, "O_O_bonds": 0}, "structure_from_the_learned_potentials": {"cell_angstrom": [10.5, 10.5, 29.0], "elements": "O O Si O Si O Si O O O O Si O Si O O Si O O O O O O Si O O O O Si O O O Si Si Si O O Si O O Si O Si O O Si Si O O Si O Si Si O Si Si O O O O O O O O O O O Si O O Si Si Hf O O Hf O Hf Hf O O O O O O Hf O Hf O O O O O Hf Hf O Hf Hf O O Hf Hf O O Hf Hf Hf O O Hf O Hf O O O O O O Hf Hf O O O Hf O Hf O O O O O O O O O O O O Hf O O O Hf Hf Sn O Sn O Sn O O O O O Tm Tm O O O Sn Sn Sn O O O O O", "tags": "11100011000100101010111111001111011110100100110001010000101110011011010122222211221222221121222212211121121121211122221212121121112111112112112111111111111111111111111", "positions_angstrom": [[6.46, 2.38, 10.18], [2.928, 5.31, 9.82], [1.478, 5.81, 10.263], [10.055, 2.446, 8.868], [4.059, 4.326, 5.918], [10.076, 6.903, 7.709], [2.949, 8.945, 13.161], [5.944, 10.404, 11.165], [9.13, 8.247, 5.831], [6.52, 6.773, 7.672], [8.006, 0.011, 5.763], [4.78, 9.412, 10.624], [5.602, 4.932, 5.852], [1.937, 6.441, 5.61], [1.288, 7.337, 9.657], [5.473, 0.71, 6.5], [6.592, 8.016, 16.288], [7.048, 4.171, 7.904], [9.107, 6.672, 11.902], [9.766, 10.467, 7.616], [8.923, 0.412, 10.071], [5.401, 8.269, 9.648], [3.779, 10.464, 9.899], [3.04, 1.313, 9.389], [5.4, 4.67, 9.612], [1.565, 8.465, 16.378], [3.003, 5.303, 5.072], [2.064, 6.485, 7.235], [8.946, 0.3, 11.682], [7.718, 1.246, 12.261], [0.316, 4.921, 9.553], [7.838, 6.944, 16.27], [3.913, 1.186, 6.344], [7.973, 7.781, 11.505], [6.809, 3.815, 9.476], [2.29, 2.324, 12.424], [1.411, 5.948, 11.859], [9.46, 9.825, 6.126], [6.622, 7.369, 12.242], [7.665, 1.368, 7.957], [1.809, 9.397, 5.867], [7.928, 7.792, 9.852], [6.841, 5.403, 6.849], [6.835, 9.361, 7.876], [8.71, 9.206, 12.02], [9.859, 3.682, 9.95], [6.793, 7.977, 8.731], [0.389, 10.054, 5.342], [3.007, 0.001, 5.635], [3.706, 3.004, 12.927], [3.948, 2.685, 5.626], [3.895, 4.306, 9.036], [1.074, 7.456, 8.07], [0.328, 6.162, 5.305], [9.141, 1.09, 8.632], [9.542, 6.713, 6.183], [3.95, 4.566, 12.712], [3.537, 4.511, 7.398], [3.642, 2.81, 9.645], [5.021, 2.111, 12.383], [8.296, 4.145, 10.106], [3.166, 1.264, 7.79], [1.465, 8.93, 7.43], [0.015, 3.133, 11.32], [4.014, 8.664, 11.895], [2.218, 7.992, 5.105], [10.424, 0.772, 12.197], [6.244, 1.468, 11.523], [8.254, 5.712, 6.07], [1.607, 1.267, 10.158], [6.946, 0.243, 7.006], [0.992, 1.856, 11.565], [9.984, 8.836, 23.491], [2.98, 2.339, 21.922], [8.229, 4.743, 23.918], [8.232, 0.928, 22.402], [9.978, 2.341, 21.919], [4.731, 0.928, 22.406], [10.328, 7.12, 16.345], [8.262, 1.146, 20.396], [2.98, 7.586, 21.906], [1.232, 9.98, 23.923], [7.195, 9.5, 16.043], [8.235, 9.985, 23.924], [9.982, 5.059, 22.103], [6.482, 8.837, 23.495], [6.48, 10.313, 22.113], [1.233, 6.174, 22.386], [10.047, 6.992, 14.38], [10.293, 3.905, 18.685], [4.728, 9.984, 23.928], [4.699, 6.349, 20.298], [9.987, 7.587, 21.903], [2.982, 3.592, 23.504], [6.481, 3.595, 23.499], [8.23, 2.299, 23.875], [3.213, 2.183, 19.494], [9.98, 3.593, 23.501], [9.983, 10.313, 22.107], [4.828, 8.865, 19.958], [3.438, 0.863, 15.671], [4.826, 10.105, 18.326], [4.733, 2.297, 23.879], [2.738, 4.106, 18.899], [9.691, 7.836, 19.807], [1.232, 0.928, 22.401], [9.894, 2.208, 19.73], [1.353, 6.39, 20.209], [1.232, 7.538, 23.861], [2.877, 8.105, 19.883], [1.232, 4.737, 23.919], [3.332, 7.491, 16.211], [2.831, 9.99, 18.884], [5.858, 1.948, 15.359], [6.482, 5.06, 22.098], [8.234, 7.544, 23.857], [6.477, 2.339, 21.919], [2.984, 5.057, 22.105], [4.561, 5.199, 18.624], [8.232, 6.177, 22.384], [3.353, 7.036, 18.247], [4.733, 4.741, 23.92], [9.875, 6.47, 18.338], [2.981, 8.835, 23.494], [1.334, 1.652, 20.128], [6.562, 2.109, 19.789], [1.227, 2.294, 23.876], [5.049, 3.446, 19.448], [0.922, 8.785, 19.491], [1.555, 6.017, 16.692], [6.484, 7.59, 21.905], [3.276, 10.295, 13.951], [6.512, 5.794, 18.482], [3.933, 1.517, 17.682], [3.622, 2.782, 14.598], [7.988, 3.315, 19.088], [4.735, 7.543, 23.857], [8.206, 6.456, 20.326], [8.333, 4.934, 17.872], [2.982, 10.311, 22.11], [6.147, 5.11, 14.193], [8.923, 1.193, 16.361], [4.732, 6.176, 22.384], [6.456, 7.501, 19.718], [7.831, 2.297, 15.287], [7.168, 3.97, 16.438], [0.301, 7.364, 12.627], [5.945, 8.268, 17.82], [1.06, 9.994, 17.734], [1.655, 0.816, 16.368], [9.801, 8.907, 17.266], [10.002, 0.592, 18.562], [6.612, 0.674, 18.326], [8.06, 8.887, 19.335], [8.284, 5.434, 14.515], [4.925, 6.462, 13.139], [1.428, 8.936, 12.583], [4.004, 9.54, 16.524], [4.739, 1.03, 20.236], [1.18, 5.284, 18.516], [5.255, 3.881, 15.458], [8.296, 10.241, 17.587], [8.575, 3.456, 13.966], [9.531, 5.128, 16.252], [3.132, 7.558, 14.065], [4.268, 5.176, 16.585], [5.342, 7.507, 15.368]]}, "structure_after_r2SCAN": {"cell_angstrom": [10.5, 10.5, 29.0], "elements": "O O Si O Si O Si O O O O Si O Si O O Si O O O O O O Si O O O O Si O O O Si Si Si O O Si O O Si O Si O O Si Si O O Si O Si Si O Si Si O O O O O O O O O O O Si O O Si Si Hf O O Hf O Hf Hf O O O O O O Hf O Hf O O O O O Hf Hf O Hf Hf O O Hf Hf O O Hf Hf Hf O O Hf O Hf O O O O O O Hf Hf O O O Hf O Hf O O O O O O O O O O O O Hf O O O Hf Hf Sn O Sn O Sn O O O O O Tm Tm O O O Sn Sn Sn O O O O O", "tags": "11100011000100101010111111001111011110100100110001010000101110011011010122222211221222221121222212211121121121211122221212121121112111112112112111111111111111111111111", "positions_angstrom": [[6.611, 2.379, 10.191], [3.031, 5.358, 9.782], [1.568, 5.796, 10.228], [10.055, 2.446, 8.868], [4.059, 4.326, 5.918], [10.076, 6.903, 7.709], [3.207, 8.858, 13.116], [6.103, 10.357, 11.042], [9.13, 8.247, 5.831], [6.52, 6.773, 7.672], [8.006, 0.011, 5.763], [4.876, 9.411, 10.564], [5.602, 4.932, 5.852], [1.937, 6.441, 5.61], [1.31, 7.334, 9.657], [5.473, 0.71, 6.5], [7.075, 7.766, 16.084], [7.048, 4.171, 7.904], [9.329, 6.68, 11.719], [9.766, 10.467, 7.616], [8.976, 0.408, 10.071], [5.412, 8.226, 9.601], [3.878, 10.493, 9.888], [3.104, 1.324, 9.39], [5.468, 4.659, 9.648], [2.069, 8.31, 16.243], [3.003, 5.303, 5.072], [2.064, 6.485, 7.235], [9.07, 0.276, 11.671], [7.814, 1.163, 12.286], [0.428, 4.887, 9.508], [8.275, 6.656, 16.111], [3.913, 1.186, 6.344], [8.164, 7.774, 11.396], [6.887, 3.825, 9.485], [2.394, 2.308, 12.466], [1.541, 5.92, 11.822], [9.46, 9.825, 6.126], [6.833, 7.35, 12.13], [7.665, 1.368, 7.957], [1.809, 9.397, 5.867], [8.01, 7.83, 9.764], [6.841, 5.403, 6.849], [6.835, 9.361, 7.876], [8.919, 9.166, 11.966], [9.936, 3.686, 9.939], [6.793, 7.977, 8.731], [0.389, 10.054, 5.342], [3.007, 0.001, 5.635], [3.86, 2.926, 12.91], [3.948, 2.685, 5.626], [3.967, 4.312, 9.029], [1.074, 7.456, 8.07], [0.328, 6.162, 5.305], [9.141, 1.09, 8.632], [9.542, 6.713, 6.183], [4.141, 4.476, 12.687], [3.537, 4.511, 7.398], [3.717, 2.817, 9.629], [5.104, 1.995, 12.291], [8.379, 4.194, 10.09], [3.166, 1.264, 7.79], [1.465, 8.93, 7.43], [0.118, 3.136, 11.296], [4.167, 8.606, 11.796], [2.218, 7.992, 5.105], [10.53, 0.766, 12.2], [6.369, 1.404, 11.481], [8.254, 5.712, 6.07], [1.687, 1.28, 10.178], [6.946, 0.243, 7.006], [1.094, 1.871, 11.592], [10.566, 8.636, 23.262], [3.562, 2.139, 21.694], [8.811, 4.543, 23.689], [8.814, 0.729, 22.174], [10.56, 2.141, 21.691], [5.313, 0.729, 22.177], [10.871, 6.931, 16.147], [8.828, 0.971, 20.169], [3.562, 7.386, 21.677], [1.814, 9.781, 23.694], [7.722, 9.219, 15.801], [8.817, 9.785, 23.695], [10.564, 4.859, 21.874], [7.064, 8.638, 23.266], [7.062, 10.113, 21.885], [1.815, 5.974, 22.157], [10.359, 6.918, 14.227], [10.843, 3.743, 18.494], [5.31, 9.784, 23.7], [5.258, 6.148, 20.078], [10.569, 7.387, 21.674], [3.564, 3.392, 23.275], [7.063, 3.395, 23.27], [8.812, 2.099, 23.646], [3.778, 1.996, 19.31], [10.562, 3.393, 23.273], [10.565, 10.113, 21.878], [5.387, 8.659, 19.755], [3.904, 0.736, 15.557], [5.376, 9.903, 18.132], [5.315, 2.097, 23.65], [3.281, 3.889, 18.653], [10.212, 7.656, 19.562], [1.814, 0.728, 22.173], [10.452, 2.024, 19.491], [1.937, 6.181, 19.982], [1.814, 7.338, 23.633], [3.435, 7.908, 19.687], [1.814, 4.537, 23.69], [3.845, 7.349, 16.071], [3.389, 9.782, 18.698], [6.313, 1.782, 15.068], [7.064, 4.86, 21.869], [8.816, 7.344, 23.628], [7.059, 2.14, 21.69], [3.566, 4.857, 21.876], [5.119, 4.979, 18.428], [8.814, 5.978, 22.155], [3.87, 6.816, 18.065], [5.315, 4.541, 23.691], [10.424, 6.271, 18.115], [3.563, 8.635, 23.265], [1.886, 1.439, 19.888], [7.127, 1.902, 19.55], [1.809, 2.094, 23.647], [5.597, 3.252, 19.302], [1.461, 8.607, 19.337], [2.106, 5.842, 16.465], [7.066, 7.39, 21.676], [3.62, 10.204, 13.853], [7.069, 5.554, 18.303], [4.514, 1.336, 17.509], [3.973, 2.668, 14.562], [8.54, 3.05, 18.743], [5.317, 7.344, 23.628], [8.782, 6.261, 20.1], [8.873, 4.731, 17.618], [3.564, 10.112, 21.881], [6.578, 4.906, 13.9], [9.398, 0.902, 15.968], [5.314, 5.976, 22.156], [7.009, 7.288, 19.5], [8.294, 2.072, 14.973], [7.707, 3.784, 16.132], [0.479, 7.42, 12.471], [6.424, 8.025, 17.601], [1.581, 9.809, 17.6], [2.148, 0.675, 16.29], [10.313, 8.677, 17.146], [10.495, 0.45, 18.268], [7.166, 0.47, 18.07], [8.564, 8.69, 19.114], [8.741, 5.229, 14.325], [5.24, 6.338, 13.053], [1.655, 8.936, 12.621], [4.526, 9.379, 16.332], [5.324, 0.815, 20.008], [1.748, 5.094, 18.29], [5.746, 3.709, 15.229], [8.817, 10.037, 17.303], [9.098, 3.27, 13.731], [10.081, 4.948, 16.013], [3.472, 7.468, 13.972], [4.831, 4.989, 16.403], [5.809, 7.299, 15.148]]}, "notes_on_the_results": {"known_limit": "Where our DFT code holds a lanthanide's 4f shell in the core, it uses pslibrary's PAW files with an added f projector. That projector was set by agreement with VASP, so a repeat in VASP isn't wholly independent. "}, "run_times": ["melt and quench of 2 cells with the learned potential PET-MAD, 64 runs (167 atoms): 2,134 to 5,450 s each on 4 vCPUs (AMD EPYC, Intel Xeon).", "r²SCAN relaxation in our DFT code, 127 runs (167 atoms): 148 to 1,973 s each on 16 vCPUs (AMD EPYC, Intel Xeon).", "HSE06 single point in our DFT code, 4 runs (167 atoms): 492 to 807 s each on 16 vCPUs (AMD EPYC)."]}